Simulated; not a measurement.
{"property": "binding of a point defect to a dislocation", "host": "Ge", "host_structure": "diamond-cubic", "dislocation": "perfect screw dislocation", "burgers_vector": "1/2⟨110⟩, 4.02 Å long", "line": "⟨110⟩", "form": "glide set, reconstructed with a double period, which in r²SCAN lies 0.06 eV/Å above the lowest form found", "defect": "interstitial Co", "series": ["Interstitials at the perfect screw dislocation (glide set) in Ge, by defect", "Interstitial Co at the dislocations of Ge, by dislocation", "Interstitial Co at the perfect screw dislocation (glide set) in diamond-cubic elements, by host"], "definition": "The defect's energy in the perfect crystal less that at its best place found at the core, each over the same cell without it, so that a positive value means attraction. The defect is defined by the atoms added and removed, and may take any shape. The main value has the Fermi level 48% of the way up each method's own gap, which is about as near to the middle as the clean cores stay neutral in HSE06, and on each side the charge that HSE06 makes stable there, among those found. The cores' own bands keep their filling.", "cell": "A periodic cell of 576 atoms, 16.1 Å long along the line, has two straight dislocations of opposite sign. Each lies 20 Å from the nearest other, and the cell was strained to cancel its mean stress, except along the line. They were begun undissociated, and the cell is too small for widely split partials. One dislocation takes the defect.", "method": "Plane-wave PAW DFT in our DFT code, at 0 K, with no vibrations or spin–orbit coupling. Every run has a cutoff of 330 eV (the middle of its fade, and below the program's default for many elements), with our DFT code's larger frozen core for Ge, and Gaussian smearing of 0.01 eV. r²SCAN relaxed the structures, at its own lattice. The values in HSE06 and a dielectric-dependent r²SCAN hybrid (5.6% exact exchange, which is 1/ε∞ in r²SCAN) are single points on those. Each supercell's energy follows our DFT code's search for lower electronic states, magnetic ones included. The reference is a perfect supercell of 576 atoms with the same length along the line. Forces are under 0.02 eV/Å, at the k-point (¼, ¼, ¼). Charged cells have Kumagai and Oba's correction, with r²SCAN's static permittivity (a mean of 17.7), and the two cells are aligned by the potential at the atoms farthest from the cores. A charge counts only where our own test finds its carriers bound to the defect, and not spread through the cell or along a core. A carrier that only a hybrid's own relaxation would trap is missed.", "search": "At the core the learned potential PET-OMat made 96 relaxations, from unlike hollows and other places and from random leaps. At each charge of the main search another learned potential relaxed 76 starts. In 64 more in all, the interstitial had changed places with a near atom. DFT relaxed 19 structures: the lowest of those, and at other charges its own lowest, and some for their likeness to the crystal's best. The perfect crystal was searched likewise, with 13 in DFT. At the charge +1 HSE06 prefers a state at the core whose place or spin is like the crystal's, and which lies 0.01 eV above r²SCAN's best in r²SCAN, so every method takes that one.", "known_errors": "This kind of calculation missed its small check against measurements. In Si, r²SCAN binds neutral O 44% and neutral B 90% more strongly than measured, and neutral Au 53% more weakly, though measurements average over sites. A weaker check of sites, mostly against images of nitride alloys, passed with 9 of 10: in eight cases in GaN, AlN and diamond (four from one experiment) r²SCAN puts the solute on the observed side of the core, as its size alone would, and in GaN it picks the dislocation that gathers more Al, but not the one that gathers more Mg. Binding energies in other hosts, and the charge levels, are unchecked. In 15 repeats, a cell with 1.8 times the atoms changed r²SCAN's binding by 0.025 eV (3%) on average, and by up to 0.08 eV (20%) for a charged dopant in GaAs. In 5, a longer line changed it by 0.016 eV (1%) on average. In 29 random cases, two searches from different seeds, one twice as wide and neither with exchanges of atoms, gave main values within 0.05 eV in 25. For a vacancy and an interstitial in SiC they differed by 0.6 and 0.7 eV (19 and 66%). In 6 cases the energy at some charge differed by over 0.1 eV, so the other charges and the levels are less sure. On 67 bindings in 14 semiconductors, r²SCAN in VASP differed by 0.024 eV (2%) on average, and at most by 0.18 eV (43%), for Cu in InP. That leaves out five in which VASP ended in another spin state, and those in which it gave no value. In 58 tests of r²SCAN, PBEsol and RPBE on small cells, these settings gave forces within 0.5% of those at 600 eV with the default cores.", "doubts": ["Some of these results are doubtful; see the notes after them."], "charge": {"at_the_core": -1, "in_the_perfect_crystal": 1}, "binding_energy_eV": {"r²SCAN": 0.81, "HSE06": 0.58, "dielectric-dependent r²SCAN hybrid": 0.73}, "agreement": "All find attraction. They span 0.23 eV, or 33% of their mean size.", "by_charge": {"+3": {"r²SCAN at the core": "not calculated", "r²SCAN in the perfect crystal": "leaves holes in a band"}, "+1": {"r²SCAN at the core": "9 Ge at 2.46–3.06 Å, 2.0 μB, and metastable, as freeing carriers to a band gains 0.52 eV", "r²SCAN in the perfect crystal": "10 Ge at 2.52–2.86 Å, 2.0 μB"}, "0": {"r²SCAN at the core": "6 Ge at 2.30–2.42 Å, 1.0 μB", "r²SCAN in the perfect crystal": "6 Ge at 2.42–2.43 Å, 1.0 μB", "binding_eV": {"r²SCAN": 1.07, "HSE06": 0.76}}, "−1": {"r²SCAN at the core": "5 Ge at 2.28–2.52 Å, 2.0 μB", "r²SCAN in the perfect crystal": "6 Ge at 2.37–2.42 Å, 0.0 μB, and metastable, as freeing carriers to a band gains 0.47 eV"}, "−3": {"r²SCAN at the core": "leaves electrons in a band", "r²SCAN in the perfect crystal": "not calculated"}}, "charge_levels": {"about": "Transitions between the charges that count, in eV above the perfect crystal's valence edge, so with no shallow, hydrogen-like ones. HSE06 has only the charges that r²SCAN makes stable, or nearly so, in or near its gap, at the core or in the crystal. The core's are given only within the window in which the clean core stays neutral, as judged by the clean array's bands and by opening a bond to trap two carriers.", "r²SCAN": {"crystal's_gap": 0.34, "in_the_perfect_crystal": "none found", "window": [0.05, 0.15], "at_the_core": "none found", "binding_eV_with_the_Fermi_level_at_the_window's_ends": [0.72, 0.82]}, "HSE06": {"crystal's_gap": 0.77, "in_the_perfect_crystal": "none found", "window": [0.17, 0.42], "at_the_core": "none found", "binding_eV_with_the_Fermi_level_at_the_window's_ends": [0.18, 0.68]}}, "by_place": {"about": "r²SCAN's binding at each unlike place that it relaxed, with the charge +1 there and in the perfect crystal. It leaves out 5 where the defect didn't hold that charge or the other dislocation changed, which may be lower.", "columns": ["x from the core's middle (Å)", "y", "the clean site's volume (% over the crystal's)", "nearest atoms", "binding (eV)"], "rows": [[3.0, -2.2, 0.9, "9 Ge at 2.46–3.06 Å", 0.15], [-0.7, -4.5, 1.8, "8 Ge at 2.43–2.90 Å", 0.16], [3.0, -4.6, -0.4, "9 Ge at 2.46–2.91 Å", 0.13]]}, "structures_in_r²SCAN": {"about": "Of the main states. Atoms are given in Å from the guest, with z along the line, and at the core y normal to {111}. The crystal's nearest neighbours are 2.46 Å apart. An interstitial's clean site is the six nearest atoms of the clean cell. A Löwdin charge depends on its basis, and suits only a comparison of the two places.", "clean_core": {"period_ang": 8.03, "in_8.03_ang_of_line": {"rings_of_3_4_5_or_7_atoms": {"5": 4, "7": 8}, "atoms_without_their_four_usual_neighbours": {}}, "shortest_and_longest_bonds_ang": {"Ge–Ge": [2.4, 2.64]}, "least_and_greatest_bond_angle_deg": [92, 126]}, "at_the_core": {"ang_from_the_core's_middle": 4.2, "clean_site's_Voronoi_volume_percent_over_the_crystal's": 2.6, "electron's_potential_energy_at_the_clean_site_over_the_far_atoms'_eV": -0.01, "nearest_atoms": "5 Ge at 2.28–2.52 Å", "host_atoms_that_moved_over_0.3_bonds": 2, "Lowdin_charge_e": 0.69, "moment_added_to_the_cell_muB": 2.0, "guest's_Hirshfeld_moment_muB": 1.62, "charge_correction_eV": 0.04, "atoms": ["Co 0.00 0.00 0.00", "Ge -0.12 -0.27 2.26", "Ge -1.83 1.16 0.86", "Ge -0.20 -0.06 -2.38", "Ge -0.13 -2.37 0.55", "Ge 1.98 0.94 1.25", "Ge 3.25 0.12 -0.77", "Ge 2.03 0.91 -2.71", "Ge 1.17 -3.33 -1.27", "Ge -1.64 3.52 0.13", "Ge -0.05 -2.39 -3.14", "Ge -2.35 -3.25 -0.11", "Ge -4.07 0.25 0.66", "Ge 1.92 3.40 1.61", "Ge 3.37 -2.34 -1.07", "Ge 0.84 -3.17 2.76", "Ge 0.71 4.24 -0.31", "Ge -1.85 1.23 3.70"]}, "in_the_perfect_crystal": {"nearest_atoms": "10 Ge at 2.52–2.86 Å", "host_atoms_that_moved_over_0.3_bonds": 0, "Lowdin_charge_e": 0.8, "moment_added_to_the_cell_muB": 2.0, "guest's_Hirshfeld_moment_muB": 1.75, "charge_correction_eV": 0.04, "atoms": ["Co 0.00 0.00 0.00", "Ge 1.19 -0.84 -2.06", "Ge 0.00 2.52 0.00", "Ge 1.19 -0.84 2.06", "Ge -2.38 -0.84 0.00", "Ge 1.17 1.65 -2.02", "Ge 2.33 -1.65 0.00", "Ge -1.17 -1.65 -2.02", "Ge 1.17 1.65 2.03", "Ge -2.34 1.65 0.00", "Ge -1.17 -1.65 2.02"]}}, "notes_on_the_results": {"doubts": ["In r²SCAN the clean cell would itself take up charge at that Fermi level, so the neutral line isn't the true reference there.", "Our DFT code warned of gap_may_close in HSE06 and the dielectric-dependent r²SCAN hybrid."]}, "run_times": ["r²SCAN relaxation of the host alone in the dipole's cell, with a search for lower electronic states, in our DFT code (576 atoms): 391 s on 32 vCPUs (AMD EPYC).", "a search of a defect's sites and shapes, with the learned potential PET-OMat, 2 runs (576 atoms): 202 to 273 s each on 16 vCPUs (Intel Xeon).", "r²SCAN relaxation of the defect in the dipole's cell, with a search for lower electronic states, in our DFT code, 19 runs (577 atoms): 53 to 227 s each on one H100.", "relaxations with a learned potential, and not DFT, 13 runs (577 atoms): 5 to 28 s each on one shared H100.", "r²SCAN relaxation of the host after the guest has left, in the dipole's cell, with a search for lower electronic states, in our DFT code (576 atoms): 36 s on one H100.", "HSE06 single point of the defect in the dipole's cell, with a search for lower electronic states, in our DFT code, 4 runs (577 atoms): 110 to 152 s each on one H100.", "HSE06 single point of the host alone in the dipole's cell, with a search for lower electronic states, in our DFT code (576 atoms): 47 s on one H200.", "r²SCAN relaxation of carriers that the clean core traps, in the dipole's cell, with a search for lower electronic states, in our DFT code, 2 runs (576 atoms): 489 to 642 s each on 32 vCPUs (AMD EPYC).", "dielectric-dependent r²SCAN hybrid single point of the defect in the dipole's cell, with a search for lower electronic states, in our DFT code (577 atoms): 93 s on one H100.", "dielectric-dependent r²SCAN hybrid single point of the host alone in the dipole's cell, with a search for lower electronic states, in our DFT code (576 atoms): 63 s on one H100.", "r²SCAN relaxation of the host alone in the perfect supercell, with a search for lower electronic states, in our DFT code (576 atoms): 359 s on 32 vCPUs (AMD EPYC).", "r²SCAN relaxation of the defect in the perfect supercell, with a search for lower electronic states, in our DFT code, 12 runs (577 atoms): 857 to 2,758 s each on 32 vCPUs (AMD EPYC).", "r²SCAN relaxation of the defect in the perfect supercell, with a search for lower electronic states, in our DFT code (577 atoms): 79 s on one H100.", "HSE06 single point of the defect in the perfect supercell, with a search for lower electronic states, in our DFT code, 2 runs (577 atoms): 77 to 142 s each on one H200.", "HSE06 single point of the host alone in the perfect supercell, with a search for lower electronic states, in our DFT code (576 atoms): 46 s on one H200.", "dielectric-dependent r²SCAN hybrid single point of the defect in the perfect supercell, with a search for lower electronic states, in our DFT code (577 atoms): 93 s on one H200.", "dielectric-dependent r²SCAN hybrid single point of the host alone in the perfect supercell, with a search for lower electronic states, in our DFT code (576 atoms): 62 s on one H200."]}